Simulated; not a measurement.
{"formula": "Sc2Co2Ge", "space_group": "C2/c", "property": "relaxed structure and formation energy", "method": {"name": "r²SCAN", "program": "dft", "known_error": "On magnetic metals in our tests, it missed measured formation enthalpies by 0.08 eV per atom and volumes by 2% on average. Its competing phases and elements may have used any of our builds. Put on one zero, their energies agreed within 0.13 meV per atom in nine of ten, but about one magnetic run in fifty ended in another state."}, "notes": ["A learned potential took the relaxation's first steps, and DFT finished it. No distortion of lower symmetry was looked for, except any that an order of spins or orbitals brings, so the crystal may be unstable against one.", "The hull is built from a list of measured and predicted phases of these elements, in the same method. Most of those were relaxed by a learned potential and then loosely by DFT, which in a few left the potential's cell as it was.", "In our tests the cohesive energies of 22 transition metals missed by 0.4 eV per atom on average, and a compound carries its elements' errors in proportion.", "The states at the Fermi level are averaged over about 0.1 eV.", "The formation energy is relative to hcp Sc (ferromagnetic in r²SCAN, unlike the real metal; the moments lower that metal by about 40 meV per Sc atom), ferromagnetic fcc Co (lower in r²SCAN than its usual form) and diamond Ge.", "Our list of phases has no other structure of this formula, so none was compared.", "r²SCAN puts the magnetic metals Cr, Fe and Co too low in energy beside many of their compounds, so one that has been made can seem unstable, most of all where that element is among its competing phases. In our tests, the formation energies of CoSb, Co₂P, Zr₂Co, HfCo₂, FeGe, FeSi and Cr₃Si lay about 0.1 to 0.2 eV per atom above measured ones, but those of Pt's alloys with Cr or Fe (CrPt₃, FePt, FePt₃ and Fe₃Pt) lay about as far below.", "r²SCAN can give a metal moments that are too large, or that the real one lacks, and can choose the wrong order."], "structure": {"cell": {"a": 8.787, "b": 5.069, "c": 7.259, "beta": 104.4}, "sites": [["Sc", "8f", 0.1482, 0.1505, 0.1474], ["Co", "8f", 0.1402, 0.3564, 0.5018], ["Ge", "4e", 0, 0.6492, 0.25]], "relaxed_in": "r²SCAN", "before_relaxation": {"source": "a calculated one from the Alexandria database", "space_group": "C2/c", "cell": {"a": 8.932, "b": 5.045, "c": 7.187, "beta": 104.12}, "sites": [["Sc", "8f", 0.1479, 0.151, 0.1478], ["Co", "8f", 0.138, 0.358, 0.5016], ["Ge", "4e", 0, 0.6505, 0.25]]}}, "values": {"formation_energy_eV_per_atom": -0.46, "energy_above_hull_meV_per_atom": 103, "cohesive_energy_eV_per_atom": 4.74, "band_gap_eV": 0.0, "states_at_fermi_level_per_eV_per_atom": 0.39, "unenhanced_sommerfeld_coefficient_mJ_per_K2_per_mol_of_atoms": 0.91, "density_g_per_cm3": 5.95, "volume_Å3_per_atom": 15.66, "magnetic_order": "antiferromagnetic", "kind_of_order_is_decided_in_this_method": true, "net_moment_μB_per_formula_unit": 0.0, "dimensions_of_bonding": 3, "is_polar": false, "nearest_neighbours_Å": {"Co–Co": 2.22, "Co–Ge": 2.42, "Sc–Co": 2.71}, "neighbours": {"Sc": "6 Co at 2.71 to 2.80 Å, 4 Ge (1 at 2.99, 1 at 3.02 and 2 at 3.03 Å) and 5 Sc at 3.24 to 3.31 Å", "Co": "1 Co at 2.22 Å, 2 Ge at 2.42 and 2.44 Å and 6 Sc at 2.71 to 2.80 Å", "Ge": "4 Co (2 at 2.42 and 2 at 2.44 Å) and 8 Sc (2 at 2.99, 2 at 3.02 and 4 at 3.03 Å)"}, "shortest_distances_of_other_pairs_Å": {"Ge–Ge": 3.93}, "lowest_mixture_of_other_formulas": [{"formula": "ScCo2", "space_group": "Fd-3m", "share_of_atoms": 0.429, "formation_energy_eV_per_atom": -0.275, "structure_is_from": "the Materials Project"}, {"formula": "ScCoGe", "space_group": "Pnma", "share_of_atoms": 0.343, "formation_energy_eV_per_atom": -0.686, "structure_is_from": "the Materials Project"}, {"formula": "Sc5Ge3", "space_group": "P6_3/mcm", "share_of_atoms": 0.229, "formation_energy_eV_per_atom": -0.919, "structure_is_from": "the Materials Project"}], "energy_above_that_mixture_meV_per_atom": 103}, "run_times": {"relaxation_and_ground_state": ["The learned potential PET-OMat, first guess at the structure, which DFT may not use (10 atoms): 11 s on 4 vCPUs (AMD EPYC).", "r²SCAN single point, 2 runs (10 atoms): 14 s (200 k-points, light settings) and 18 s (72 k-points, spin-polarised) on 4 vCPUs (AMD EPYC).", "r²SCAN single point, 11 runs (spin-polarised): from 5 s (10 atoms, 200 k-points, light settings) to 46 s (10 atoms, 576 k-points) on 16 vCPUs (AMD EPYC), summing to 3.4 min.", "r²SCAN relaxation, 2 runs (10 atoms, 240 k-points, spin-polarised, 6 steps): 29 to 32 s each on 16 vCPUs (AMD EPYC).", "r²SCAN single point, 2 runs (10 atoms, 200 k-points, spin-polarised, light settings): 84 to 85 s each on 16 vCPUs (AMD EPYC).", "r²SCAN single point with band energies (10 atoms, 576 k-points, bands at 674 k-points, spin-polarised): 64 s on 16 vCPUs (AMD EPYC).", "Together these used 2.3 vCPU-hours."]}}